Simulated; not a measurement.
{"formula": "SrNi6Ge4", "space_group": "P-6m2", "property": "orbital make-up of the electronic states", "method": {"name": "r²SCAN, with Löwdin's projections of the states", "program": "our DFT code", "known_error": "In our tests on 61 crystals, our DFT code and VASP agreed within 0.05 eV on a centre and 1 point on a share nine times in ten, but another choice of orbitals often changes a share by 10 to 60% of itself, and typically moves a centre by 0.1 eV, or by 0.3 for an early metal's d and 0.7 for a metal's p."}, "notes": ["Our DFT code projects the states on free atoms' orbitals, made orthogonal by Löwdin's method, and our own script averages over energy, so counts and shares are approximate.", "A shell's centre is the mean energy of the middle 80% of its filled states, over all its element's atoms, and its marks are the means around their 10% and 90% points. Its count includes its share of the bonds, so a formally empty shell has one too.", "Energies are from the Fermi level, and states are counted down to −12 eV, or −17 for Ge 4s and Ge 4p. A shell may have gaps between its marks, so its centre is a mean and needn't be a level. Weight in a distant band can pull a mark far out, and the centre too.", "Densities of states are of both spins, and are converged to about 5%, except beside narrow peaks and in dips. Those at the Fermi level are averaged over about 0.1 eV, so beside a steep edge they take in its tail.", "The rest of the states lies in shells that aren't named, such as most elements' outer s, or in no orbital, as between the atoms. Most metals' empty p shells aren't projected on, so their neighbours' counts and shares take in part of that weight.", "The empty d shell of Sr is projected on for the shares, and not for the counts.", "The d shell of Sr is wide enough to take in part of the neighbours' states, so its weight at the Fermi level can be too high."], "structure": {"cell": {"a": 6.803, "c": 3.821}, "sites": [["Sr", "1a", 0, 0, 0], ["Ni", "3j", 0.5372, 0.4628, 0], ["Ni", "3k", 0.209, 0.791, 0.5], ["Ge", "1c", "1/3", "2/3", 0], ["Ge", "3k", 0.8041, 0.1959, 0.5]], "relaxed_in": "r²SCAN", "starting_structure": "a calculated one from the Alexandria database"}, "values": {"filled_shells": {"Ni 3d": {"electrons_per_atom": 8.9, "centre_eV": -2.11, "lower_mark_eV": -3.8, "upper_mark_eV": -1.0}, "Ge 4s": {"electrons_per_atom": 1.5, "centre_eV": -9.35, "lower_mark_eV": -11.6, "upper_mark_eV": -4.4}, "Ge 4p": {"electrons_per_atom": 3.1, "centre_eV": -3.96, "lower_mark_eV": -6.9, "upper_mark_eV": -1.2}}, "states_at_the_fermi_level_per_eV_per_atom": 0.49, "mean_states_per_eV_per_atom_in_ranges_from_the_fermi_level": {"−1.5 to 0 eV": 0.87, "−0.3 to 0 eV": 0.46, "0 to 0.3 eV": 0.54, "0 to 1.5 eV": 0.4}, "shares_at_the_fermi_level_percent": {"Ni 3d": 59, "Ge 4p": 24, "Sr 4d": 8, "Ge 4s": 2, "the rest": 7}, "states_at_the_fermi_level_per_eV_per_atom_of_its_element": {"Sr 4d": 0.42, "Ni 3d": 0.53, "Ge 4s": 0.032, "Ge 4p": 0.32}}, "ground_state": {"method": "r²SCAN", "program": "our DFT code", "energy_above_hull_meV_per_atom": 57, "magnetic_order": "none"}, "notes_on_the_results": {"notes": ["Within 1.5 eV of the Fermi level the density of states, per eV and atom and averaged over about 0.1 eV, is highest (3.04) at the lower end of that range. Within 1.5 eV of the Fermi level it is lowest (0.25) at +1.00 eV."]}, "run_times": {"this_property": ["Our DFT code, r²SCAN single point with density of states, 2 runs (11 atoms, 324 k-points, 2,057-point k-mesh for the density of states): 28 to 33 s each on 16 vCPUs (AMD EPYC).", "Of these, the runs added for the analysis of the shells (methods run: r²SCAN) used 7.5 vCPU-minutes.", "Of these, the runs added for the analysis of the Fermi level (methods run: r²SCAN) used 8.8 vCPU-minutes.", "A calculation may also rest on runs that weren't added for it."]}}